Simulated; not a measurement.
{"fragment": "Ru(Me-amd)2(CO)2", "formula": "RuC10H18N4O2", "covered_by": "Zn*, 25 in the cell, or 15.7 a nm²", "abbreviations": {"Me-amd": "N,N'-dimethylacetamidinate, C4H9N2"}, "face": "Ru(0001)", "about": "Part of a network of reactions for the thermal atomic layer deposition of Ru on itself. The slab was cut from the crystal at rev-vdW-DF2's lattice (a = 2.711, c = 4.276 Å), and is 6.4 Å thick, with its lowest 50% of atoms held. In rev-vdW-DF2's tests of this slab with Cl, CO and an adatom, a finer k-mesh than the energies' moved an energy of adsorption by up to 0.01 eV (0.5%), a wider cell (where the site was the same) by 0.01 eV (0.6%), and more held layers by 0.07 eV (3.3%), where the percentages are of those energies' mean size.", "method": "Plane-wave PAW DFT in our DFT code. rev-vdW-DF2 made the structures and vibrations, from starts that learned potentials proposed, and r²SCAN+rVV10, optB88-vdW and RPBE are single points on those structures. optB88-vdW is close kin to rev-vdW-DF2, so their agreement shows little. RPBE has no dispersion, so it binds large fragments too weakly, to the slab and to each other. A star marks what is adsorbed. Energies are electronic, with no zero-point energy unless they say so. PET-MAD ran with D3 dispersion. The slab is Ru100, with its lowest 50 atoms held, in a cell of 1.59 nm² by 30 Å, with a dipole correction. Its k-mesh is 2×2 shifted for structures and 3×3 shifted for energies, which are extrapolated from a Gaussian smearing of 0.2 eV. Each energy had a search for lower electronic states. rev-vdW-DF2's also tested for a magnet, and the other methods have spin only where it found one. In a bond or a structure the slab's atoms are marked (s) and the layer's (l), and z is from the slab's highest atom under the layer alone. Atoms count as bonded within 1.22 times the sum of their covalent radii plus 0.1 Å, and hollows of different stacking aren't told apart. Wavenumbers are with the slab held still, so by the reduced mass the stretch of a bond to one of its atoms is too low, by up to about half where that atom is much the lighter. The layer is held still too, so the stretch of a heavy atom's bond to one of its light atoms can be several times too low. The layer serves as the surface. Its atoms stay near their places in the lowest arrangement found in which all touch the slab, and none of the slab's moves by over about 1.8 Å. Each energy is taken against that layer alone. Whatever the equation names is added to the whole layer. Whether such a layer would form, or last at a process's temperature, isn't tested here.", "the_layer_alone_in_rev-vdW-DF2": {"copies_by_their_bonds": {"Zn to 3 Ru": 25}, "contacts_of_bonding_length_between_copies": {"Zn–Zn": 75}}, "known_errors": ["Against 9 binding energies of H, O and small molecules on Ru, Rh and Ir, derived from measurements, the mean absolute error was 0.33 eV (29% of the mean size) in rev-vdW-DF2, 0.49 (43%) in r²SCAN+rVV10, 0.33 (29%) in optB88-vdW and 0.29 (25%) in RPBE. In rev-vdW-DF2, all of them were too strong. RPBE's error is mostly that of NH₃ and two alkanes, which it binds too weakly or not at all. In rev-vdW-DF2, 7 differences between them of over 0.2 eV (0.61 on average) were 25% off, and 100% had the right sign. So rev-vdW-DF2 missed our pass mark (0.2 eV and 25%, with differences under 50% off and 85% right in sign). Trends between faces are barely tested. No measured case had a halogen, a precursor or a large ligand, or was on Mo or a compound.", "In all 26 whole reactions that were checked against tabulated enthalpies (of metal halides, carbonyls and RuO₄), all four methods put the way from the gaseous precursor to the film too far uphill, by a mean 1.6 to 1.9 eV a molecule (47% to 57% of the mean size). Their spread doesn't show this error, and how it's shared among the steps is unknown.", "That check is of clean faces. Among spectators only two values were checked, water's binding among O on Ru and CO's barrier to burning among O on Rh (with 0.44 of a layer, against the measured 0.5), and the mean absolute error was 0.18 eV (20% of the mean size) in rev-vdW-DF2, 0.33 (37%) in r²SCAN+rVV10, 0.18 (21%) in optB88-vdW and 0.27 (30%) in RPBE. These are too few for a pass.", "A lower arrangement may exist. A fragment that is no step's reactant has seldom had such a start.", "Of 161 random states and tops on covered faces, a search twice as long from another seed found one lower by over 0.1 eV for 29 (18%), by 1.12 eV at most, and only a higher one for 25. It found one for 1 of the 2 that had none.", "In 14 random cases with no spin in the narrower cells, VASP's r²SCAN+rVV10 gave the saddles' heights over their two ends within 0.008 eV of this program's on average (1.0% of their mean size), and 0.04 eV at worst."], "search": "The learned potential PET-MAD relaxed 112 starts, and then 96 changes to the lowest. The starts brought the free molecule down onto the layer, so a lower form may lie behind a barrier. Another learned potential relaxed the lowest again, with more starts. DFT relaxed 4 of the proposed structures.", "reaction": "Ru(Me-amd)2(CO)2(g) → Ru(Me-amd)2(CO)2*", "its_energy_eV": {"covered": {"rev-vdW-DF2": -0.59, "r²SCAN+rVV10": -0.77, "optB88-vdW": -0.79, "RPBE": 0.36, "range": "1.15 eV, 183% of their mean size (0.20 eV without RPBE)", "signs": "differ, but only by RPBE's"}, "clean": {"rev-vdW-DF2": -4.72, "r²SCAN+rVV10": -5.53, "optB88-vdW": -4.61, "RPBE": -0.78}}, "rise_from_the_clean_face_eV": {"rev-vdW-DF2": 4.13, "r²SCAN+rVV10": 4.76, "optB88-vdW": 3.82, "RPBE": 1.14, "range": "3.62 eV, 105% of their mean size (0.94 eV without RPBE)", "signs": "agree"}, "in_rev-vdW-DF2": {"bonded": "no bond to the slab", "bonded_on_the_clean_face": "Ru to 2 Ru; N to 1 Ru (×3); H to 1 Ru; N to 2 Ru; C to 1 Ru", "bonds_to_the_slab_Å": "none, and the nearest contact is 2.76 Å", "own_bonds_Å": {"Ru1–N6": 2.14, "C2–N6": 1.44, "N6–C7": 1.33, "C7–C8": 1.5, "Ru1–N12": 2.09, "C7–N12": 1.33, "N12–C13": 1.44, "Ru1–N21": 2.09, "C17–N21": 1.44, "N21–C22": 1.33, "C22–C23": 1.5, "Ru1–N27": 2.14, "C22–N27": 1.34, "N27–C28": 1.44, "Ru1–C32": 1.85, "C32–O33": 1.17, "Ru1–C34": 1.87, "C34–O35": 1.16}, "bader_charge_e": -0.07, "bader_charges_e": {"Ru1": 1.23, "C2": 0.39, "N6": -1.14, "C7": 1.03, "C8": 0.01, "N12": -1.12, "C13": 0.38, "C17": 0.38, "N21": -1.14, "C22": 1.02, "C23": 0.0, "N27": -1.12, "C28": 0.36, "C32": 0.89, "O33": -1.17, "C34": 0.92, "O35": -1.13}, "work_function_eV": {"the_layer_alone": 4.74, "with_it": 4.39}, "wavenumbers_cm-1": "9 10 23 25 26 37 55 60 63 66 71 73 76 78 88 91 101 112 118 134 148 164 178 207 223 231 261 264 287 319 334 370 380 480 508 521 533 548 556 559 560 583 593 609 625 781 784 930 932 1003 1007 1062 1065 1074 1081 1091 1097 1112 1114 1137 1139 1203 1212 1342 1348 1372 1382 1396 1398 1409 1415 1417 1421 1424 1425 1430 1433 1436 1445 1449 1451 1493 1513 1542 1546 1907 1988 2840 2858 2874 2889 2897 2939 2941 2943 2949 2955 2969 2980 2983 2991 2995 3012 3043 3046", "structure_Å": "Ru1 0.00 0.00 7.19; C2 2.56 0.09 9.31; H3 3.21 -0.57 8.70; H4 2.12 -0.54 10.10; H5 3.21 0.83 9.79; N6 1.52 0.68 8.52; C7 1.51 1.91 8.01; C8 2.53 2.98 8.25; H9 3.05 2.83 9.20; H10 2.06 3.97 8.26; H11 3.29 2.99 7.45; N12 0.46 2.04 7.19; C13 0.23 3.11 6.27; H14 0.61 4.08 6.64; H15 -0.86 3.23 6.09; H16 0.69 2.93 5.28; C17 -0.04 -3.28 7.55; H18 -0.90 -3.56 6.91; H19 -0.40 -3.22 8.58; H20 0.70 -4.10 7.49; N21 0.53 -2.02 7.14; C22 1.61 -1.85 6.40; C23 2.61 -2.93 6.08; H24 2.12 -3.75 5.53; H25 3.05 -3.35 7.00; H26 3.42 -2.54 5.45; N27 1.68 -0.57 5.99; C28 2.90 0.10 5.63; H29 3.51 -0.48 4.92; H30 3.54 0.33 6.51; H31 2.65 1.06 5.14; C32 -1.32 -0.13 5.89; O33 -2.19 -0.14 5.11; C34 -1.33 0.10 8.49; O35 -2.14 0.10 9.33"}, "notes": ["Ru(Me-amd)2(CO)2* is bound differently on the clean face (Ru to 2 Ru; N to 1 Ru (×3); H to 1 Ru; N to 2 Ru; C to 1 Ru), so the two faces' values are of unlike states."], "run_times": ["a search for a fragment's layers with the learned potential PET-MAD (129 atoms): 1,921 s on 16 vCPUs (Intel Xeon).", "anneals by molecular dynamics, and relaxations with a learned potential, and not DFT (125 atoms): 133 s on one shared H100.", "relaxations with a learned potential, and not DFT, 2 runs (125 to 160 atoms): 1 to 44 s each on one shared H100.", "rev-vdW-DF2 relaxation of a slab in our DFT code, 6 runs (125 to 160 atoms): 103 to 2,223 s each on 16 vCPUs (AMD EPYC, Intel Xeon).", "rev-vdW-DF2 single point on a slab in our DFT code, with a search for lower electronic states, 2 runs (125 atoms): 157 to 946 s each on 16 vCPUs (AMD EPYC, Intel Xeon).", "a search for a fragment's poses with the learned potential PET-MAD (160 atoms): 1,438 s on 16 vCPUs (Intel Xeon).", "a run of our DFT code that needed more memory, 2 runs (125 to 160 atoms): 373 to 694 s each on 16 vCPUs (Intel Xeon).", "rev-vdW-DF2 single point on a slab in our DFT code, with a search for lower electronic states, 2 runs (125 to 160 atoms): 466 to 867 s each on 32 vCPUs (AMD EPYC).", "r²SCAN+rVV10 single point on a slab in our DFT code, with a search for lower electronic states, 2 runs (125 to 160 atoms): 500 to 760 s each on 16 vCPUs (AMD EPYC).", "optB88-vdW single point on a slab in our DFT code, with a search for lower electronic states, 2 runs (125 to 160 atoms): 170 to 288 s each on 16 vCPUs (Intel Xeon).", "RPBE single point on a slab in our DFT code, with a search for lower electronic states, 2 runs (125 to 160 atoms): 166 to 179 s each on 16 vCPUs (Intel Xeon).", "rev-vdW-DF2 force constants of an adsorbate by finite differences in our DFT code, 6 runs (160 atoms): 2,063 to 3,936 s each on 16 vCPUs (AMD EPYC, Intel Xeon)."]}